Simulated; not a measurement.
{"material": "amorphous SiO₂/largely crystalline HfO₂ with an oxide layer of 75% Ta and 25% In", "family": "dipole layers between amorphous silica and largely crystalline hafnia", "design": {"dopant": "In", "codopant": "Ta", "share": 75}, "added_cations_1e14_per_cm2": {"In": 1.81, "Ta": 5.44}, "method": "Learned potentials made this structure. NEP89 quenched the two films, and PET-MAD relaxed them, and then, with every mass set to 25 u, melted the middle of the stack at 5000 K, held it at 3200 K for 4.5 ps, cooled it to 1400 K in 9 ps and then to 100 K, and relaxed it. r²SCAN at 500 eV (PAW, Γ point, dipole correction) then relaxed it for up to 12 steps, towards 0.12 eV/Å. Atoms tagged 0 stayed where the potentials put them, and those tagged 2 moved as one body. The undoped stacks' and crystalline oxides' values were calculated beforehand in the DFT code, with the same PAW files. A threshold shift is the vacuum step of a blank, which is the same stack with a layer of HfO₂, less this stack's.", "check_against_measurements": "This method missed its check: for six elements, differences between mean shifts were 0.32 V off, where 0.25 was allowed and predicting no change gives 0.44. That supports a large change's direction, and not its size. The other quantities are unchecked. No measured shift was compared for In.", "limits": "There is no silicon channel, gate metal or fixed charge, and the layer was put at the interface by hand. The potentials have no explicit long-range electrostatics. PET-MAD's energies favour large dipoles more than r²SCAN's do, so it probably exaggerates differences between layers. The slab's free faces can set its gap. The melt's height is fixed by an assumed volume for each oxide, which the added thickness mostly repeats.", "note": "This is one small glass. Its step scatters from glass to glass by 0.6 to 1.2 V, depending on the layer, so only the mean of many is a prediction. A state's shares are as the DFT code divides it among the atoms, and another division would give other shares.", "zero_of_the_shifts": "The blank only adds HfO₂ to HfO₂, which should shift nothing, yet its vacuum step lies 0.26 ± 0.05 V from that of the stack with no layer, for an unknown cause. So the zero of these shifts is unsure by about that much, and those from the blank were mostly more negative than the measured ones. This layer's mean shift is negative from the blank and positive from the stack with no layer, so the calculation doesn't show which way it moves a threshold.", "threshold_shift_of_all_cells_V": {"mean": -0.148, "standard_error": 0.063, "cells": 125, "mean_from_the_stack_with_no_layer": 0.108}, "r2SCAN": {"vacuum_step_hafnia_less_silica_eV": -0.595, "slab_gap_eV": 4.259, "highest_filled_state_shares": {"O": 0.95, "Si": 0.01, "Hf": 0.02, "In": 0.0, "Ta": 0.02}, "lowest_empty_state_shares": {"O": 0.37, "Si": 0.01, "Hf": 0.08, "In": 0.03, "Ta": 0.52}, "threshold_shift_V": -1.404, "largest_force_left_eV_per_angstrom": 0.103, "dopants": {"In": {"effective_coordination_number": 4.47, "oxygen_bond_angstrom": 2.084, "share_of_its_oxygens_on_Si": 0.33, "share_of_its_oxygens_on_Hf": 0.56}, "Ta": {"effective_coordination_number": 4.91, "oxygen_bond_angstrom": 1.93, "share_of_its_oxygens_on_Si": 0.2, "share_of_its_oxygens_on_Hf": 0.56}}, "Si_O_Si_bridges": 41, "oxygens_on_one_Si": 13, "O_O_bonds": 0}, "HSE06_on_that_structure": {"vacuum_step_hafnia_less_silica_eV": -0.705, "slab_gap_eV": 5.377}, "structure_from_the_learned_potentials": {"cell_angstrom": [10.5, 10.5, 30.0], "elements": "O O O O Si O O Si O O O Si O O Si O O Si O O O O O O O O O O Si O Si O Si O O Si O Si O O O O Si O Si O O Si O O Si Si Si O O Si O O O O O Si Si O Si Si O Si Si Si O O O O O O O O O O O Hf Hf O Hf Hf O O O O O O O O O O O O O Hf O Hf O Hf O O O Hf O O O O Hf O O O O O Hf O Hf O Hf Hf Hf Hf Hf Hf Hf Hf O O O Hf Hf O O Hf O O O Hf O Hf O O O In O O Ta Ta O O Ta Ta O O O O Ta O In O O O O O Ta O", "tags": "10111101010011110011001101001001100010001001010101010111000000010100100111211111222121211122212122222212121112221111221211211111212212222222111211111111111111111111111111", "positions_angstrom": [[1.394, 2.376, 9.452], [8.316, 8.392, 5.611], [4.439, 4.745, 9.51], [0.349, 2.333, 11.831], [1.36, 5.744, 11.949], [1.144, 4.728, 10.636], [6.318, 6.711, 5.432], [5.05, 3.433, 10.308], [1.421, 1.264, 5.686], [5.281, 9.623, 10.454], [6.534, 1.057, 6.111], [5.37, 5.598, 6.124], [3.049, 10.008, 10.005], [4.619, 3.505, 11.855], [8.14, 1.185, 15.268], [0.356, 5.174, 13.067], [9.181, 1.003, 5.752], [1.27, 0.757, 8.983], [8.323, 3.83, 12.324], [8.594, 1.378, 11.102], [0.269, 9.429, 5.887], [5.67, 9.144, 5.919], [9.007, 7.626, 12.467], [3.598, 7.423, 9.448], [2.613, 5.385, 7.727], [3.189, 3.55, 14.075], [7.86, 4.992, 8.288], [8.038, 2.604, 7.469], [3.924, 4.424, 12.989], [3.978, 0.631, 5.887], [2.709, 4.539, 6.343], [9.119, 6.146, 10.224], [3.924, 8.654, 10.499], [3.137, 3.019, 6.64], [5.168, 0.045, 8.184], [8.206, 8.943, 8.511], [0.447, 0.152, 10.27], [0.126, 0.5, 6.27], [1.202, 4.577, 5.751], [2.591, 0.856, 8.056], [4.642, 9.21, 15.171], [9.595, 8.329, 7.933], [6.825, 8.054, 6.194], [6.796, 6.796, 11.286], [2.78, 1.459, 6.555], [4.527, 1.921, 9.871], [8.992, 4.563, 5.949], [8.37, 7.345, 11.059], [10.44, 6.802, 5.958], [6.706, 3.245, 10.285], [10.389, 5.257, 6.431], [10.117, 0.835, 11.543], [3.793, 6.082, 8.568], [10.198, 10.396, 12.784], [9.432, 3.518, 9.969], [8.102, 2.928, 11.05], [3.939, 5.173, 5.455], [8.042, 10.459, 7.946], [7.034, 8.044, 7.823], [0.086, 0.824, 7.882], [4.993, 6.322, 7.525], [9.786, 8.22, 6.317], [7.77, 4.099, 6.939], [8.235, 8.676, 10.097], [9.235, 4.966, 9.158], [4.509, 0.332, 9.606], [6.305, 4.276, 6.28], [5.329, 0.082, 6.561], [0.61, 3.239, 10.521], [7.97, 1.132, 6.834], [10.423, 5.112, 8.066], [4.062, 8.002, 11.972], [9.605, 3.594, 20.91], [6.96, 7.04, 20.141], [5.687, 7.058, 24.514], [10.043, 7.007, 20.876], [2.028, 3.556, 17.608], [4.065, 0.339, 17.105], [4.496, 0.031, 20.839], [4.464, 1.812, 18.977], [8.449, 1.806, 22.751], [1.729, 8.803, 24.14], [4.316, 0.054, 23.04], [6.987, 10.473, 20.045], [9.563, 3.556, 23.04], [5.753, 5.485, 20.424], [5.728, 5.301, 22.558], [7.644, 5.031, 17.844], [9.046, 2.197, 14.403], [4.693, 8.614, 18.859], [8.129, 7.052, 24.566], [2.877, 0.054, 24.564], [3.2, 5.304, 22.752], [2.177, 8.603, 19.756], [0.436, 7.056, 24.512], [9.43, 1.786, 19.041], [5.687, 3.554, 24.515], [0.479, 8.802, 22.555], [2.877, 3.554, 24.568], [1.729, 5.304, 24.14], [8.128, 0.053, 24.564], [6.981, 8.803, 24.141], [1.745, 8.74, 14.483], [1.73, 1.802, 24.14], [1.657, 5.993, 19.122], [0.478, 5.304, 22.554], [10.022, 0.06, 21.0], [0.266, 8.799, 20.296], [4.523, 7.069, 20.995], [3.2, 1.805, 22.751], [8.451, 8.803, 22.751], [8.449, 5.305, 22.75], [5.906, 8.689, 20.438], [4.565, 3.527, 20.94], [10.159, 4.54, 18.648], [8.367, 8.176, 15.995], [8.128, 3.555, 24.567], [5.727, 1.796, 22.558], [0.429, 5.16, 20.454], [0.477, 1.795, 22.556], [9.471, 4.076, 13.991], [6.979, 3.708, 20.415], [6.98, 1.802, 24.142], [3.182, 7.172, 18.469], [3.377, 10.286, 18.999], [8.38, 3.56, 19.016], [0.42, 1.845, 20.424], [8.38, 0.134, 18.36], [4.314, 3.555, 23.044], [5.876, 1.81, 20.418], [2.877, 7.053, 24.565], [5.728, 8.802, 22.557], [1.675, 3.521, 20.52], [9.566, 0.055, 23.039], [6.98, 5.304, 24.142], [3.2, 8.804, 22.75], [0.437, 3.556, 24.51], [4.315, 7.056, 23.041], [5.687, 0.055, 24.513], [0.436, 0.054, 24.512], [0.634, 4.048, 15.593], [2.436, 2.832, 15.731], [8.968, 0.796, 16.596], [9.566, 7.054, 23.038], [6.221, 7.122, 16.422], [6.916, 2.073, 18.446], [2.558, 8.902, 17.33], [3.303, 3.654, 19.226], [4.341, 2.932, 16.492], [8.165, 5.235, 14.918], [7.96, 6.292, 16.438], [0.895, 5.229, 17.164], [2.213, 0.921, 15.374], [6.737, 1.972, 15.707], [5.493, 1.624, 17.098], [2.885, 9.645, 15.633], [1.229, 7.293, 11.62], [5.122, 5.435, 13.518], [4.407, 5.46, 18.888], [6.48, 8.006, 13.815], [6.648, 8.936, 15.653], [7.519, 10.331, 14.599], [0.293, 8.477, 13.034], [1.764, 0.83, 19.436], [9.581, 9.146, 18.765], [2.92, 5.463, 12.296], [6.606, 10.151, 17.185], [9.928, 6.308, 16.759], [5.561, 7.044, 12.662], [2.405, 6.279, 16.781]]}, "structure_after_r2SCAN": {"cell_angstrom": [10.5, 10.5, 30.0], "elements": "O O O O Si O O Si O O O Si O O Si O O Si O O O O O O O O O O Si O Si O Si O O Si O Si O O O O Si O Si O O Si O O Si Si Si O O Si O O O O O Si Si O Si Si O Si Si Si O O O O O O O O O O O Hf Hf O Hf Hf O O O O O O O O O O O O O Hf O Hf O Hf O O O Hf O O O O Hf O O O O O Hf O Hf O Hf Hf Hf Hf Hf Hf Hf Hf O O O Hf Hf O O Hf O O O Hf O Hf O O O In O O Ta Ta O O Ta Ta O O O O Ta O In O O O O O Ta O", "tags": "10111101010011110011001101001001100010001001010101010111000000010100100111211111222121211122212122222212121112221111221211211111212212222222111211111111111111111111111111", "positions_angstrom": [[1.362, 2.376, 9.456], [8.316, 8.392, 5.611], [4.426, 4.743, 9.512], [0.316, 2.274, 11.827], [1.249, 5.697, 12.044], [1.098, 4.7, 10.703], [6.318, 6.711, 5.432], [5.005, 3.427, 10.335], [1.421, 1.264, 5.686], [5.271, 9.608, 10.448], [6.534, 1.057, 6.111], [5.37, 5.598, 6.124], [3.038, 10.0, 9.998], [4.5, 3.496, 11.858], [7.876, 1.135, 15.39], [0.206, 5.122, 13.124], [9.181, 1.003, 5.752], [1.27, 0.757, 8.983], [8.29, 3.756, 12.351], [8.571, 1.354, 11.038], [0.269, 9.429, 5.887], [5.67, 9.144, 5.919], [8.903, 7.608, 12.484], [3.589, 7.43, 9.427], [2.613, 5.385, 7.727], [3.154, 3.499, 14.158], [7.86, 4.992, 8.288], [8.038, 2.604, 7.469], [3.852, 4.388, 13.05], [3.978, 0.631, 5.887], [2.709, 4.539, 6.343], [9.084, 6.144, 10.224], [3.912, 8.646, 10.494], [3.137, 3.019, 6.64], [5.168, 0.045, 8.184], [8.206, 8.943, 8.511], [0.451, 0.12, 10.256], [0.126, 0.5, 6.27], [1.202, 4.577, 5.751], [2.591, 0.856, 8.056], [4.417, 9.174, 15.259], [9.595, 8.329, 7.933], [6.825, 8.054, 6.194], [6.734, 6.792, 11.272], [2.78, 1.459, 6.555], [4.516, 1.906, 9.881], [8.992, 4.563, 5.949], [8.308, 7.333, 11.056], [10.44, 6.802, 5.958], [6.662, 3.246, 10.318], [10.389, 5.257, 6.431], [10.082, 0.793, 11.506], [3.793, 6.082, 8.568], [10.106, 10.354, 12.746], [9.407, 3.521, 9.977], [8.068, 2.9, 11.052], [3.939, 5.173, 5.455], [8.042, 10.459, 7.946], [7.034, 8.044, 7.823], [0.086, 0.824, 7.882], [4.993, 6.322, 7.525], [9.786, 8.22, 6.317], [7.77, 4.099, 6.939], [8.218, 8.672, 10.095], [9.235, 4.966, 9.158], [4.5, 0.322, 9.607], [6.305, 4.276, 6.28], [5.329, 0.082, 6.561], [0.574, 3.215, 10.547], [7.97, 1.132, 6.834], [10.423, 5.112, 8.066], [4.014, 7.971, 11.953], [9.233, 3.515, 21.022], [6.577, 6.933, 20.285], [5.308, 6.958, 24.646], [9.686, 6.912, 20.998], [1.728, 3.439, 17.683], [3.745, 0.263, 17.234], [4.133, -0.081, 20.972], [4.15, 1.69, 19.114], [8.07, 1.706, 22.884], [1.35, 8.703, 24.272], [3.937, -0.045, 23.173], [6.623, 10.374, 20.152], [9.184, 3.456, 23.173], [5.365, 5.387, 20.568], [5.348, 5.201, 22.69], [7.335, 4.931, 17.893], [8.768, 2.175, 14.538], [4.351, 8.515, 18.984], [7.75, 6.952, 24.699], [2.498, -0.046, 24.697], [2.821, 5.205, 22.885], [1.813, 8.519, 19.852], [0.057, 6.956, 24.644], [9.075, 1.691, 19.184], [5.308, 3.454, 24.648], [0.1, 8.702, 22.688], [2.498, 3.454, 24.7], [1.35, 5.204, 24.272], [7.749, -0.046, 24.697], [6.602, 8.703, 24.274], [1.553, 8.72, 14.569], [1.35, 1.702, 24.273], [1.298, 5.896, 19.228], [0.098, 5.205, 22.686], [9.648, -0.035, 21.132], [-0.092, 8.706, 20.438], [4.133, 6.977, 21.122], [2.821, 1.706, 22.884], [8.072, 8.704, 22.884], [8.07, 5.205, 22.882], [5.535, 8.59, 20.581], [4.19, 3.422, 21.07], [9.827, 4.438, 18.751], [8.066, 8.119, 16.289], [7.749, 3.456, 24.7], [5.348, 1.696, 22.691], [0.071, 5.066, 20.574], [0.098, 1.695, 22.688], [9.317, 4.028, 14.097], [6.603, 3.627, 20.5], [6.601, 1.702, 24.275], [2.831, 7.08, 18.6], [3.028, 10.188, 19.122], [8.046, 3.47, 19.135], [0.06, 1.742, 20.564], [8.054, 0.039, 18.473], [3.935, 3.455, 23.177], [5.533, 1.703, 20.557], [2.498, 6.954, 24.698], [5.349, 8.702, 22.69], [1.309, 3.432, 20.634], [9.187, -0.045, 23.171], [6.601, 5.204, 24.275], [2.821, 8.704, 22.883], [0.058, 3.456, 24.642], [3.936, 6.956, 23.174], [5.308, -0.045, 24.646], [0.057, -0.046, 24.644], [0.423, 3.97, 15.632], [2.251, 2.813, 15.775], [8.677, 0.746, 16.735], [9.186, 6.955, 23.171], [5.932, 6.982, 16.309], [6.596, 1.983, 18.558], [2.263, 8.82, 17.414], [2.954, 3.515, 19.342], [4.089, 2.873, 16.656], [7.958, 5.179, 14.943], [7.666, 6.177, 16.5], [0.604, 5.118, 17.286], [2.029, 0.912, 15.415], [6.436, 1.867, 15.803], [5.215, 1.521, 17.216], [2.666, 9.616, 15.75], [1.13, 7.243, 11.687], [5.077, 5.393, 13.513], [4.037, 5.361, 19.024], [6.353, 8.011, 13.84], [6.402, 8.871, 15.731], [7.319, 10.255, 14.708], [0.181, 8.439, 13.069], [1.426, 0.747, 19.591], [9.237, 9.054, 18.906], [2.801, 5.432, 12.436], [6.29, 10.079, 17.271], [9.65, 6.173, 16.806], [5.506, 7.013, 12.667], [2.104, 6.178, 16.903]]}, "run_times": ["melt and quench of 2 cells with the learned potential PET-MAD, 64 runs (170 atoms): 2,376 to 5,275 s each on 4 vCPUs (AMD EPYC, Intel Xeon).", "r²SCAN relaxation, 128 runs (170 atoms): 103 to 959 s each on 16 vCPUs (AMD EPYC, Intel Xeon).", "HSE06 single point, 4 runs (170 atoms): 453 to 756 s each on 16 vCPUs (AMD EPYC, Intel Xeon)."]}